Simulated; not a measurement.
{"formula": "Sc2RhPt5", "space_group": "Pbam", "property": "orbital make-up of the electronic states", "method": {"name": "r²SCAN, with Löwdin's projections of the states", "program": "our DFT code", "known_error": "In our tests on 61 crystals, our DFT code and VASP agreed within 0.05 eV on a centre and 1 point on a share nine times in ten, but another choice of orbitals often changes a share by 10 to 60% of itself, and typically moves a centre by 0.1 eV, or by 0.3 for an early metal's d and 0.7 for a metal's p."}, "notes": ["Our DFT code projects the states on free atoms' orbitals, made orthogonal by Löwdin's method, and our own script averages over energy, so counts and shares are approximate.", "A shell's centre is the mean energy of the middle 80% of its filled states, over all its element's atoms, and its marks are the means around their 10% and 90% points. Its count includes its share of the bonds, so a formally empty shell has one too.", "Energies are from the Fermi level, and states are counted down to −12 eV, or −17 for Sc 3d. A shell may have gaps between its marks, so its centre is a mean and needn't be a level. Weight in a distant band can pull a mark far out, and the centre too.", "Densities of states are of both spins, and are converged to about 5%, except beside narrow peaks and in dips. Those at the Fermi level are averaged over about 0.1 eV, so beside a steep edge they take in its tail.", "The rest of the states lies in shells that aren't named, such as most elements' outer s, or in no orbital, as between the atoms. Most metals' empty p shells aren't projected on, so their neighbours' counts and shares take in part of that weight.", "The d shell of Sc is wide enough to take in part of the neighbours' states, so its weight in the filled states and at the Fermi level can be too high.", "These states are calculated without spin–orbit coupling, which would split Pt 5d."], "values": {"filled_shells": {"Sc 3d": {"electrons_per_atom": 1.9, "centre_eV": -2.97, "lower_mark_eV": -5.7, "upper_mark_eV": -0.5}, "Rh 4d": {"electrons_per_atom": 8.3, "centre_eV": -2.34, "lower_mark_eV": -4.9, "upper_mark_eV": -0.7}, "Pt 5d": {"electrons_per_atom": 8.9, "centre_eV": -3.47, "lower_mark_eV": -5.5, "upper_mark_eV": -1.3}}, "states_at_the_fermi_level_per_eV_per_atom": 0.82, "mean_states_per_eV_per_atom_in_ranges_from_the_fermi_level": {"−1.5 to 0 eV": 0.86, "−0.3 to 0 eV": 0.76, "0 to 0.3 eV": 0.71, "0 to 1.5 eV": 0.25}, "shares_at_the_fermi_level_percent": {"Pt 5d": 56, "Rh 4d": 19, "Sc 3d": 10, "the rest": 14}, "states_at_the_fermi_level_per_eV_per_atom_of_its_element": {"Sc 3d": 0.34, "Rh 4d": 1.28, "Pt 5d": 0.73}}, "structure": {"cell": {"a": 5.612, "b": 11.231, "c": 3.951}, "sites": [["Sc", "4g", 0.2446, 0.1235, 0], ["Rh", "2b", 0, 0, 0.5], ["Pt", "2d", 0, 0.5, 0.5], ["Pt", "4g", 0.2489, 0.3764, 0], ["Pt", "4h", 0.003, 0.7509, 0.5]], "relaxed_in": "r²SCAN", "starting_structure": "a calculated one from the Alexandria database"}, "ground_state": {"method": "r²SCAN", "program": "our DFT code", "energy_above_hull_meV_per_atom": 1, "magnetic_order": "none"}, "notes_on_the_results": {"notes": ["Within 1.5 eV of the Fermi level the density of states, per eV and atom and averaged over about 0.1 eV, is highest (1.43) at the lower end of that range. Within 1.5 eV of the Fermi level it is lowest (0.042) at +1.10 eV."]}, "run_times": {"this_property": ["Our DFT code, r²SCAN single point with density of states (16 atoms, 252 k-points, 1,224-point k-mesh for the density of states): 2.4 min on 16 vCPUs (Intel Xeon)."]}}